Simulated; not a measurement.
{"formula": "AgAu4Zn4", "space_group": "I4/m", "property": "plasma frequency and Fermi velocity", "method": {"name": "r²SCAN", "program": "The DFT code and BoltzTraP2 26.3.1", "known_error": "In our tests on 28 metals, its plasma frequencies missed the measured ones by 13% in the median and were mostly too high, most of all in the magnets Fe and FeSn, at 1.7 and 2.6 times the measured."}, "notes": ["BoltzTraP2 interpolated the bands from 527 irreducible k-points. The sums over the Fermi surface are at 300 K, without spin–orbit coupling. The plasma frequency is Drude's, unscreened. All electrons are taken to have one mean free path λ, which isn't calculated. Correlations that make electrons heavier are left out."], "structure": {"cell": {"a": 8.261, "c": 4.261}, "sites": [["Ag", "2a", 0, 0, 0], ["Au", "8h", 0.3016, 0.3551, 0], ["Zn", "8h", 0.0171, 0.6596, 0]], "relaxed_in": "r²SCAN", "starting_structure": "a calculated one from the Alexandria database"}, "values": {"plasma_frequency_eV": 7.44, "rms_fermi_velocity_1e5_m_per_s": 11.5, "resistivity_times_mean_free_path_1e-16_ohm_m2": 10.8, "lowest_plasma_frequency_eV": 7.41, "highest_plasma_frequency_eV": 7.45, "resistivity_times_mean_free_path_along_best_axis_1e-16_ohm_m2": 10.8, "resistivity_times_mean_free_path_along_worst_axis_1e-16_ohm_m2": 10.9}, "ground_state": {"method": "r²SCAN", "program": "dft", "energy_above_hull_meV_per_atom": 75, "magnetic_order": "none"}, "notes_on_the_results": {"notes": ["The plasma frequency is 7.45 eV in the ab plane and 7.41 along c, with a root mean square of 7.44. On their own k-mesh, these sums have 0.26 states per eV and atom at the Fermi level.", "The resistivity times λ is 10.9 × 10⁻¹⁶ Ω m² in the ab plane and 10.8 along c, with a harmonic mean of 10.8."]}, "run_times": {"this_property": ["r²SCAN single point with band energies (9 atoms, 320 k-points, bands at 96 k-points): 22 s on 4 vCPUs (Intel Xeon).", "r²SCAN single point with band energies, 4 runs (9 atoms, 320 k-points): from 17 s (bands at 201 k-points) to 25 s (bands at 527 k-points) on 16 vCPUs (Intel Xeon), summing to 84 s.", "BoltzTraP2, band interpolation and Boltzmann transport, 3 runs (9 atoms, 5 bands): from 8 s (527 irreducible k-points) to 11 s (201 irreducible k-points) on 4 vCPUs (AMD EPYC), summing to 29 s.", "Together these used 26 vCPU-minutes."]}}